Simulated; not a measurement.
{"formula": "Ba4CuRe2O12", "space_group": "C2/m", "property": "magnetic ordering temperature, exchange couplings and magnons", "method": {"name": "r²SCAN+U (U = 3 eV on Cu) fit to collinear orders' energies, with a classical Monte Carlo", "program": "The DFT code and UppASD 6.0.2", "known_error": "Our tests had too few crystals with such spins to give its error."}, "notes": ["These values belong to the calculated collinear order, which may well not be the real one, and another order would have others.", "The couplings are from the energies of collinear orders, with the relaxed crystal held. 10 runs were made, in cells of up to 38 atoms. The k-meshes have 16 points.", "Without a U, this fit gave KCuF₃ five times its measured temperature, so with spins on Cu its temperatures may be far too high.", "The model leaves out anisotropy, which can hold a collinear order against a small gain.", "The Curie–Weiss temperature is much rougher than an ordering temperature, and can have the wrong sign where couplings compete.", "A coupling's neighbours are the number of such pairs that an atom of its first site has, on average.", "With the same couplings, quantum spins S would have mean-field and Curie–Weiss temperatures (S + 1)/S times as large as these classical ones.", "With a U the couplings and magnons may still be too strong. Classical spins order too low, which can hide that in the temperature.", "The values leave out spin–orbit coupling.", "The remaining notes are on the crystal's structure and ground state.", "In our tests on ten oxides and oxychlorides of divalent Cu, the gap in r²SCAN with a U missed measured ones by 0.4 eV on average, and was from 1.0 too narrow to 0.4 too wide.", "r²SCAN+U can choose the wrong magnetic order, or give one to a crystal that really has none.", "With a U, an order of the d orbitals can distort a crystal far more than it really does."], "caution": "Some of these results are doubtful; see the notes after them.", "structure": {"cell": {"a": 10.129, "b": 5.604, "c": 9.735, "beta": 107.8}, "sites": [["Ba", "4i", 0.1322, 0, 0.3901], ["Ba", "4i", 0.2904, 0, 0.8763], ["Cu", "2a", 0, 0, 0], ["Re", "4i", 0.4254, 0, 0.2588], ["O", "4i", 0.2407, 0, 0.1349], ["O", "4i", 0.3877, 0, 0.6417], ["O", "8j", 0.0348, 0.2558, 0.8693], ["O", "8j", 0.1165, 0.2628, 0.6348]], "relaxed_in": "r²SCAN+U (U = 3 eV on Cu)", "starting_structure": "a calculated one from the Open Quantum Materials Database"}, "values": {"curie_temperature_K": null, "mean_field_temperature_K": null, "curie_weiss_temperature_K": 2.0, "model_keeps_the_order": false, "magnon_bandwidth_meV": null, "mean_spins_with_what_they_induce_μB": {"Cu": 1.0}, "chief_couplings": [{"pair": "Cu–Cu", "distance_Å": 5.6, "neighbours": 2, "J_meV": 0.27}, {"pair": "Cu–Cu", "distance_Å": 5.79, "neighbours": 4, "J_meV": -0.01}]}, "ground_state": {"method": "r²SCAN+U", "program": "dft", "energy_above_hull_meV_per_atom": 0, "magnetic_order": "ferromagnetic", "kind_of_order_is_decided_in_this_method": false}, "notes_on_the_results": {"notes": ["They are fitted to E = −Σ J e·e over pairs of unit vectors, so a positive J favours parallel spins. There are 3 couplings, out to 9.7 Å, which take in those of longer bonds. Of the couplings, 1 is too small to tell from none, and taken as none. The fit misses the energies by 0.00 meV per spin, where those energies span 0.56 meV per spin.", "All of one atom's couplings add up to: Cu +0.51 meV.", "Cooled in UppASD, the model ends in a spiral or canted state, 0.03 meV per spin below this order. That gain is 11.9% of the cooled state's energy. In that state the Cu–Cu pairs at 5.79 Å that are parallel in this order have a mean cosine of −1.00.", "In a classical Monte Carlo (UppASD) the cooled state orders at 0.50 K, against 2.2 K in mean field. Since that state isn't the collinear order that was calculated, neither of its temperatures is given as a value. In one direction its order has next to no stiffness, since its layers or chains are hardly coupled or since couplings cancel, and a lone layer or chain of such spins never quite orders. So the Monte Carlo's figure is only an estimate: the temperature at which the order spreads across the finite sample that was simulated, or across one of its layers. Whether and where the real crystal orders would depend on its anisotropy and on quantum fluctuations, which are left out.", "The remaining notes are on the crystal's structure and ground state.", "The crystal's relaxation began in space group R-3m with 19 atoms in the primitive cell, and didn't keep that symmetry.", "The magnetic order is undecided, since the lowest states are too close to rank with confidence."]}, "run_times": {"this_property": ["r²SCAN+U single point, 10 runs (38 atoms, 16 k-points, spin-polarised): 8 to 44 s each on 16 vCPUs, summing to 3.6 min.", "UppASD, classical Heisenberg Monte Carlo temperature scan with the model's ground state (1 spin and 3 couplings per cell, supercells of some thousands of spins): 70 s on 16 vCPUs (AMD EPYC).", "Together these used 77 vCPU-minutes."]}}